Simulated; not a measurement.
{"formula": "KAgPS3", "space_group": "C2/m", "property": "spin–orbit splittings at the band edges", "method": {"name": "r²SCAN with spin–orbit coupling", "program": "dft", "known_error": "In our tests on 11 semiconductors with no atom heavier than tellurium, r²SCAN's split-off energies were typically 5% under the measured ones (in Carrier and Wei, arXiv:cond-mat/0403409), while its gaps are usually too narrow, and its spin splittings have had only one test against measurement (Sakano et al., arXiv:1205.3005)."}, "notes": ["The bands, and so the gap, were made self-consistent with spin–orbit coupling, with no atom moved.", "The crystal has an inversion, which with time reversal keeps every level twofold, so no band's spins are split.", "Coordinates of k are in the reciprocal axes of the conventional cell.", "The remaining notes are on the crystal's structure and ground state.", "r²SCAN+rVV10 puts Cu's and Ag's filled d levels too high, so such a compound's gap is typically 0.6 to 1.1 eV too narrow, and can close."], "structure": {"cell": {"a": 11.655, "b": 6.833, "c": 7.952, "beta": 116.8}, "sites": [["K", "4i", 0.1961, 0, 0.7233], ["Ag", "4g", 0, 0.2292, 0], ["P", "4i", 0.4772, 0, 0.3456], ["S", "4i", 0.2878, 0, 0.1826], ["S", "8j", 0.07, 0.2514, 0.3288]], "relaxed_in": "r²SCAN+rVV10", "starting_structure": "a calculated one, made by putting other elements into a structure from the Materials Project or the Crystallography Open Database and relaxing it with the learned potential PET-OMat"}, "values": {"r²SCAN_gap_without_the_coupling_eV": 1.91, "r²SCAN_gap_with_the_coupling_eV": 1.9, "valence_top_at": "zone-boundary point k = (1, 0, −0.5)", "conduction_bottom_at": "near k = (0.46, 0, −0.55)", "valence_spin_splitting_meV": 0, "valence_spin_splitting_coefficient_α_eV_Å": 0, "conduction_spin_splitting_meV": 0, "conduction_spin_splitting_coefficient_α_eV_Å": 0}, "ground_state": {"method": "r²SCAN+rVV10", "program": "dft", "energy_above_hull_meV_per_atom": 16, "magnetic_order": "none"}, "notes_on_the_results": {"notes": ["Without the coupling, neither edge is a threefold level that lies clear of the other bands, so no split-off energy is given.", "The remaining notes are on the crystal's structure and ground state.", "The crystal lies 16 meV per atom above another structure of this formula, one built by analogy with a form of KAgPSe₃, in space group P2_1/c."]}, "run_times": {"this_property": ["r²SCAN single point, 2 runs (12 atoms): 6 s (36 k-points) and 27 s (144 k-points) on 4 vCPUs.", "r²SCAN single point with band energies (12 atoms, 36 k-points, bands at 75 k-points): 6 s on 16 vCPUs (AMD EPYC).", "r²SCAN single point with band energies, 2 runs (12 atoms, 36 k-points): 7 s (bands at 11 k-points) and 10 s (bands at 28 k-points) on 4 vCPUs (AMD EPYC).", "r²SCAN+SOC single point with band energies (12 atoms, 36 k-points, with a search for the band edges over many further k-points): 9 s on 16 vCPUs (AMD EPYC).", "Together these used 7.3 vCPU-minutes."]}}